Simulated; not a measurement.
{"formula": "GaVI4", "space_group": "P2/m", "property": "altermagnetism and spin splitting", "method": {"name": "r²SCAN+U+rVV10 (U = 1 eV on V)", "program": "dft", "known_error": "Its classing of a given order agreed with a second analysis for all 137 antiferromagnets in our tests, so it is as sure as the calculated order and structure."}, "notes": ["These values belong to the calculated collinear order, which may well not be the real one, and another order would have others.", "The values leave out spin–orbit coupling.", "The remaining notes are on the crystal's structure and ground state.", "r²SCAN+U+rVV10 can choose the wrong magnetic order, or give one to a crystal that really has none."], "caution": "The crystal's structure or ground state is in some doubt; see the notes after the results.", "structure": {"cell": {"a": 6.725, "b": 4.108, "c": 7.249, "beta": 91.37}, "sites": [["Ga", "1a", 0, 0, 0], ["V", "1f", 0, 0.5, 0.5], ["I", "2m", 0.2385, 0, 0.3447], ["I", "2n", 0.2474, 0.5, 0.8208]], "relaxed_in": "r²SCAN+U+rVV10 (U = 1 eV on V)", "starting_structure": "a calculated one from the Alexandria database"}, "values": {"is_altermagnet": false, "largest_spin_moment_within_a_sphere_μB": 2.6}, "ground_state": {"method": "r²SCAN+U+rVV10", "program": "dft", "energy_above_hull_meV_per_atom": 68, "magnetic_order": "antiferromagnetic", "kind_of_order_is_decided_in_this_method": false}, "notes_on_the_results": {"notes": ["In the calculated order, spins are parallel out to 4.11 Å, and opposed in all of the V–V pairs at 6.72 Å and in none at 7.25 Å. The real crystal's pattern can be another.", "It isn't an altermagnet, since a translation takes one spin's atoms to the other's, which makes the two spins' bands the same at every k-point. None of the orders that were searched is one.", "The remaining notes are on the crystal's structure and ground state.", "The magnetic order is undecided, since the lowest states are too close to rank with confidence.", "The crystal comes out as a metal with its U, which suits insulators: a U favours moments, and an order of charges or orbitals that would open a gap can be missed."]}}